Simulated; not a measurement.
{"material": "amorphous SiO₂/largely crystalline HfO₂ with an oxide layer of 75% Zr and 25% Nb", "family": "dipole layers between amorphous silica and largely crystalline hafnia", "design": {"dopant": "Nb", "codopant": "Zr", "share": 75}, "added_cations_1e14_per_cm2": {"Nb": 1.81, "Zr": 5.44}, "method": "Learned potentials made this structure. NEP89 quenched the two films, and PET-MAD relaxed them, and then, with every mass set to 25 u, melted the middle of the stack at 5000 K, held it at 3200 K for 4.5 ps, cooled it to 1400 K in 9 ps and then to 100 K, and relaxed it. r²SCAN at 500 eV (PAW, Γ point, dipole correction) then relaxed it for up to 12 steps, towards 0.12 eV/Å. Atoms tagged 0 stayed where the potentials put them, and those tagged 2 moved as one body. The undoped stacks' and crystalline oxides' values were calculated beforehand in the DFT code, with the same PAW files. A threshold shift is the vacuum step of a blank, which is the same stack with a layer of HfO₂, less this stack's.", "check_against_measurements": "This method missed its check: for six elements, differences between mean shifts were 0.32 V off, where 0.25 was allowed and predicting no change gives 0.44. That supports a large change's direction, and not its size. The other quantities are unchecked. No measured shift was compared for Nb. No measured shift was compared for Zr.", "limits": "There is no silicon channel, gate metal or fixed charge, and the layer was put at the interface by hand. The potentials have no explicit long-range electrostatics. PET-MAD's energies favour large dipoles more than r²SCAN's do, so it probably exaggerates differences between layers. The slab's free faces can set its gap. The melt's height is fixed by an assumed volume for each oxide, which the added thickness mostly repeats.", "note": "This is one small glass. Its step scatters from glass to glass by 0.6 to 1.2 V, depending on the layer, so only the mean of many is a prediction. A state's shares are as the DFT code divides it among the atoms, and another division would give other shares.", "zero_of_the_shifts": "The blank only adds HfO₂ to HfO₂, which should shift nothing, yet its vacuum step lies 0.26 ± 0.05 V from that of the stack with no layer, for an unknown cause. So the zero of these shifts is unsure by about that much, and those from the blank were mostly more negative than the measured ones. This layer's mean shift is negative from the blank and positive from the stack with no layer, so the calculation doesn't show which way it moves a threshold.", "threshold_shift_of_all_cells_V": {"mean": -0.087, "standard_error": 0.065, "cells": 128, "mean_from_the_stack_with_no_layer": 0.178}, "r2SCAN": {"vacuum_step_hafnia_less_silica_eV": -1.745, "slab_gap_eV": 4.003, "highest_filled_state_shares": {"O": 0.95, "Si": 0.03, "Hf": 0.0, "Zr": 0.02, "Nb": 0.0}, "lowest_empty_state_shares": {"O": 0.32, "Si": 0.01, "Hf": 0.02, "Zr": 0.08, "Nb": 0.58}, "threshold_shift_V": 0.949, "largest_force_left_eV_per_angstrom": 0.101, "dopants": {"Nb": {"effective_coordination_number": 4.33, "oxygen_bond_angstrom": 1.904, "share_of_its_oxygens_on_Si": 0.1, "share_of_its_oxygens_on_Hf": 0.5}, "Zr": {"effective_coordination_number": 5.15, "oxygen_bond_angstrom": 2.073, "share_of_its_oxygens_on_Si": 0.24, "share_of_its_oxygens_on_Hf": 0.59}}, "Si_O_Si_bridges": 44, "oxygens_on_one_Si": 8, "O_O_bonds": 0}, "structure_from_the_learned_potentials": {"cell_angstrom": [10.5, 10.5, 29.0], "elements": "O Si O O Si O O O Si O O O Si Si O O Si O O Si Si Si O O O O O O O Si Si O O Si O Si Si O Si O O O O O O O Si O O Si O Si O Si O Si O O O Si O O O Si O O Si Si O O O O O O Hf O O Hf O Hf O Hf O O Hf O O O O O O Hf O O Hf Hf O O Hf O Hf O O O O O O Hf Hf Hf O Hf O Hf Hf O Hf O O O O Hf O O O Hf Hf O O Hf O O O Hf O O Hf O O O Hf O O O O Zr O O O O O O O O Nb O O Zr O Zr O Nb Zr O O Zr Zr O O", "tags": "1110100111100111100000000110110111001101000010001111101001101001000010112221222212112121221121211111221121111122211211221122122112221211122212211111111111111111111111111", "positions_angstrom": [[0.686, 8.399, 12.468], [0.801, 9.702, 13.522], [5.95, 6.159, 9.016], [5.727, 4.44, 7.216], [4.011, 9.585, 10.403], [9.86, 3.636, 5.816], [4.069, 10.345, 7.555], [7.492, 7.672, 10.327], [1.16, 1.811, 11.65], [6.817, 3.828, 9.539], [5.432, 10.18, 10.935], [3.89, 1.062, 5.212], [5.192, 7.603, 6.0], [5.746, 1.28, 11.032], [0.781, 4.817, 9.94], [3.224, 5.751, 9.06], [1.612, 6.03, 9.217], [2.062, 2.992, 5.565], [9.553, 6.292, 5.974], [6.739, 4.906, 8.374], [4.602, 10.347, 6.009], [10.162, 10.208, 6.442], [0.714, 2.523, 7.752], [4.682, 3.587, 5.128], [3.867, 2.398, 7.471], [9.95, 9.324, 14.341], [2.672, 2.426, 11.714], [0.279, 1.008, 5.645], [8.913, 2.241, 9.12], [8.407, 8.571, 9.289], [3.622, 2.554, 5.851], [1.571, 7.281, 10.271], [5.438, 6.575, 14.247], [8.106, 8.43, 11.667], [6.201, 0.14, 6.177], [4.479, 6.776, 8.844], [2.05, 7.867, 11.706], [0.698, 1.405, 10.14], [4.22, 1.172, 8.497], [4.954, 1.791, 12.365], [7.399, 4.626, 5.24], [4.439, 8.884, 5.302], [8.222, 4.952, 7.687], [5.248, 6.187, 5.206], [5.375, 1.738, 9.47], [1.017, 6.368, 7.682], [5.783, 4.693, 5.623], [9.318, 7.638, 8.31], [0.123, 5.662, 12.354], [10.41, 4.472, 11.32], [2.923, 9.232, 11.544], [3.72, 2.716, 12.941], [0.898, 0.596, 12.712], [8.778, 4.847, 6.14], [3.308, 0.37, 9.652], [7.301, 9.563, 6.68], [8.658, 9.953, 5.901], [0.28, 3.088, 12.082], [2.818, 6.999, 12.831], [10.303, 7.266, 7.066], [7.274, 1.856, 11.163], [10.142, 0.188, 7.996], [4.367, 7.405, 7.371], [7.997, 2.994, 10.234], [7.586, 9.566, 8.282], [0.325, 8.695, 6.412], [10.347, 1.604, 8.764], [0.586, 2.57, 6.137], [8.859, 4.171, 10.939], [6.732, 8.081, 6.277], [9.092, 9.318, 10.627], [4.33, 8.116, 9.769], [8.754, 9.531, 21.858], [5.255, 6.808, 22.057], [1.756, 8.282, 23.443], [7.018, 8.152, 19.946], [3.497, 1.886, 23.866], [0.001, 0.446, 22.336], [5.248, 4.279, 21.86], [0.002, 5.695, 22.343], [5.313, 0.3, 18.474], [5.257, 8.281, 23.447], [1.748, 5.411, 18.028], [1.663, 0.534, 18.406], [7.003, 0.444, 22.344], [8.825, 5.467, 18.029], [7.0, 1.884, 23.872], [3.881, 0.422, 16.532], [0.005, 9.577, 23.81], [1.753, 6.808, 22.055], [5.277, 2.809, 18.149], [8.79, 4.13, 19.691], [1.751, 1.558, 22.051], [8.515, 2.924, 17.805], [8.749, 3.031, 23.447], [1.85, 9.6, 19.762], [3.536, 0.269, 20.203], [8.995, 5.803, 14.932], [9.479, 9.417, 16.364], [10.434, 3.524, 16.194], [1.749, 3.03, 23.444], [7.008, 9.578, 23.82], [10.462, 0.605, 16.191], [7.64, 8.85, 15.796], [3.504, 7.138, 23.866], [5.132, 5.824, 18.5], [3.346, 5.481, 20.196], [5.214, 4.137, 19.695], [0.075, 1.943, 17.579], [3.326, 6.767, 18.377], [0.001, 1.883, 23.868], [3.502, 5.695, 22.341], [8.754, 6.808, 22.056], [3.517, 1.504, 18.363], [1.722, 4.142, 19.698], [8.752, 1.561, 22.054], [6.982, 6.74, 18.323], [0.075, 7.684, 16.234], [3.507, 9.58, 23.818], [0.006, 7.135, 23.871], [3.407, 2.982, 19.838], [8.667, 9.484, 19.744], [5.26, 9.528, 21.861], [5.253, 1.557, 22.058], [7.106, 5.491, 20.047], [8.756, 8.282, 23.444], [7.002, 5.693, 22.345], [10.479, 5.459, 20.157], [6.702, 0.844, 16.438], [3.502, 0.444, 22.341], [6.992, 4.326, 23.821], [1.759, 9.529, 21.857], [3.992, 4.511, 16.027], [5.249, 3.032, 23.446], [7.083, 0.25, 20.195], [10.481, 10.228, 20.28], [5.362, 9.299, 19.78], [8.743, 4.28, 21.863], [7.006, 7.134, 23.872], [1.749, 4.279, 21.861], [8.395, 4.388, 16.166], [10.494, 4.326, 23.817], [3.498, 4.329, 23.818], [0.031, 2.939, 19.509], [6.784, 5.707, 16.498], [6.996, 7.959, 14.181], [2.05, 2.83, 17.529], [5.739, 8.426, 17.766], [8.99, 8.093, 18.268], [3.324, 7.406, 16.503], [2.117, 9.293, 14.394], [1.338, 7.895, 18.837], [7.058, 9.207, 12.642], [6.912, 3.602, 15.063], [5.434, 4.767, 14.937], [7.054, 2.997, 19.969], [3.643, 8.282, 19.656], [1.985, 3.899, 15.648], [5.155, 9.068, 14.778], [7.011, 1.592, 18.452], [8.788, 0.267, 18.166], [5.469, 10.009, 16.483], [3.479, 7.854, 14.597], [1.427, 5.635, 14.908], [2.76, 2.634, 14.278], [10.448, 6.73, 14.0], [0.062, 6.684, 17.933], [8.563, 7.364, 12.844], [4.579, 4.084, 13.346]]}, "structure_after_r2SCAN": {"cell_angstrom": [10.5, 10.5, 29.0], "elements": "O Si O O Si O O O Si O O O Si Si O O Si O O Si Si Si O O O O O O O Si Si O O Si O Si Si O Si O O O O O O O Si O O Si O Si O Si O Si O O O Si O O O Si O O Si Si O O O O O O Hf O O Hf O Hf O Hf O O Hf O O O O O O Hf O O Hf Hf O O Hf O Hf O O O O O O Hf Hf Hf O Hf O Hf Hf O Hf O O O O Hf O O O Hf Hf O O Hf O O O Hf O O Hf O O O Hf O O O O Zr O O O O O O O O Nb O O Zr O Zr O Nb Zr O O Zr Zr O O", "tags": "1110100111100111100000000110110111001101000010001111101001101001000010112221222212112121221121211111221121111122211211221122122112221211122212211111111111111111111111111", "positions_angstrom": [[0.711, 8.544, 12.23], [0.872, 9.798, 13.336], [5.954, 6.162, 9.012], [5.727, 4.44, 7.216], [4.085, 9.592, 10.372], [9.86, 3.636, 5.816], [4.069, 10.345, 7.555], [7.51, 7.702, 10.31], [1.272, 1.93, 11.568], [6.839, 3.85, 9.56], [5.534, 10.153, 10.837], [3.89, 1.062, 5.212], [5.192, 7.603, 6.0], [5.812, 1.256, 10.969], [0.823, 4.83, 9.892], [3.244, 5.737, 9.057], [1.639, 6.039, 9.17], [2.062, 2.992, 5.565], [9.553, 6.292, 5.974], [6.739, 4.906, 8.374], [4.602, 10.347, 6.009], [10.162, 10.208, 6.442], [0.714, 2.523, 7.752], [4.682, 3.587, 5.128], [3.867, 2.398, 7.471], [9.98, 9.438, 14.085], [2.781, 2.542, 11.483], [0.279, 1.008, 5.645], [8.902, 2.239, 9.068], [8.421, 8.587, 9.267], [3.622, 2.554, 5.851], [1.575, 7.378, 10.102], [5.423, 6.614, 13.882], [8.136, 8.501, 11.616], [6.201, 0.14, 6.177], [4.479, 6.776, 8.844], [2.068, 7.93, 11.531], [0.695, 1.462, 10.131], [4.22, 1.172, 8.497], [4.97, 1.71, 12.292], [7.399, 4.626, 5.24], [4.439, 8.884, 5.302], [8.222, 4.952, 7.687], [5.248, 6.187, 5.206], [5.41, 1.738, 9.429], [1.017, 6.368, 7.682], [5.783, 4.693, 5.623], [9.318, 7.638, 8.31], [0.136, 5.776, 12.213], [10.463, 4.518, 11.269], [3.032, 9.245, 11.542], [3.806, 2.776, 12.74], [1.076, 0.719, 12.633], [8.778, 4.847, 6.14], [3.338, 0.379, 9.669], [7.301, 9.563, 6.68], [8.658, 9.953, 5.901], [0.438, 3.204, 12.092], [2.737, 6.959, 12.617], [10.303, 7.266, 7.066], [7.321, 1.849, 11.137], [10.142, 0.188, 7.996], [4.367, 7.405, 7.371], [8.027, 2.993, 10.207], [7.586, 9.566, 8.282], [0.325, 8.695, 6.412], [10.347, 1.604, 8.764], [0.586, 2.57, 6.137], [8.929, 4.119, 10.932], [6.732, 8.081, 6.277], [9.101, 9.383, 10.571], [4.342, 8.111, 9.76], [8.858, 9.663, 21.483], [5.359, 6.94, 21.682], [1.86, 8.414, 23.068], [7.103, 8.285, 19.586], [3.601, 2.018, 23.492], [0.106, 0.578, 21.962], [5.352, 4.41, 21.486], [0.106, 5.826, 21.969], [5.405, 0.439, 18.106], [5.361, 8.413, 23.073], [1.859, 5.515, 17.67], [1.775, 0.639, 18.02], [7.107, 0.576, 21.969], [8.879, 5.585, 17.676], [7.105, 2.016, 23.497], [3.991, 0.615, 16.149], [0.109, 9.709, 23.435], [1.857, 6.939, 21.68], [5.395, 2.942, 17.776], [8.886, 4.253, 19.336], [1.856, 1.69, 21.676], [8.631, 3.031, 17.476], [8.853, 3.162, 23.073], [1.946, 9.722, 19.394], [3.633, 0.402, 19.825], [9.188, 5.911, 14.736], [9.548, 9.552, 16.089], [10.534, 3.647, 15.88], [1.853, 3.162, 23.069], [7.112, 9.709, 23.445], [10.541, 0.741, 15.851], [7.705, 8.914, 15.638], [3.608, 7.27, 23.492], [5.256, 5.94, 18.141], [3.449, 5.597, 19.835], [5.334, 4.257, 19.328], [0.175, 2.047, 17.244], [3.42, 6.886, 18.088], [0.105, 2.015, 23.493], [3.607, 5.827, 21.967], [8.858, 6.94, 21.681], [3.619, 1.628, 17.995], [1.835, 4.231, 19.324], [8.856, 1.693, 21.68], [7.066, 6.896, 17.957], [0.164, 7.843, 15.966], [3.611, 9.712, 23.444], [0.11, 7.267, 23.496], [3.533, 3.104, 19.479], [8.763, 9.614, 19.398], [5.364, 9.66, 21.487], [5.357, 1.689, 21.683], [7.213, 5.626, 19.695], [8.86, 8.413, 23.07], [7.106, 5.825, 21.97], [10.579, 5.597, 19.771], [6.823, 0.947, 16.078], [3.606, 0.576, 21.966], [7.096, 4.458, 23.447], [1.863, 9.661, 21.482], [4.11, 4.604, 15.734], [5.353, 3.164, 23.072], [7.175, 0.384, 19.826], [10.584, 10.38, 19.906], [5.453, 9.436, 19.412], [8.847, 4.412, 21.489], [7.11, 7.266, 23.498], [1.853, 4.411, 21.486], [8.515, 4.487, 15.849], [10.598, 4.458, 23.443], [3.602, 4.461, 23.444], [0.128, 3.064, 19.184], [6.888, 5.952, 16.04], [7.053, 7.901, 14.09], [2.131, 2.974, 17.248], [5.781, 8.562, 17.445], [9.124, 8.196, 17.993], [3.437, 7.495, 16.232], [2.121, 9.252, 14.224], [1.45, 7.994, 18.513], [7.096, 9.236, 12.614], [7.023, 3.694, 14.792], [5.529, 4.837, 14.626], [7.153, 3.122, 19.606], [3.737, 8.42, 19.336], [2.069, 4.075, 15.395], [5.214, 9.068, 14.552], [7.105, 1.715, 18.077], [8.884, 0.38, 17.819], [5.551, 10.145, 16.138], [3.535, 7.845, 14.324], [1.587, 5.846, 14.72], [2.834, 2.77, 14.058], [10.582, 6.927, 13.806], [0.16, 6.776, 17.623], [8.639, 7.428, 12.754], [4.717, 4.117, 13.042]]}, "run_times": ["melt and quench of 2 cells with the learned potential PET-MAD, 64 runs (169 atoms): 2,537 to 5,374 s each on 4 vCPUs (AMD EPYC, Intel Xeon).", "r²SCAN relaxation, 128 runs (169 atoms): 93 to 1,081 s each on 16 vCPUs (AMD EPYC, Intel Xeon).", "HSE06 single point, 4 runs (169 atoms): 486 to 819 s each on 16 vCPUs (AMD EPYC, Intel Xeon)."]}